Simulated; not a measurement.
{"formula": "RaCeBr4", "space_group": "C2/c", "property": "effective masses", "method": {"name": "r²SCAN+U without spin–orbit coupling or phonons, as the bare bands' conductivity masses, averaged over each edge's carriers at 300 K", "program": "The DFT code and BoltzTraP2 26.3.1", "known_error": "Our tests don't cover masses that fail their checks, or that are from a gap under 0.1 eV."}, "notes": ["Values are capped at 50 mₑ. A heavier mass is only rough, and the interpolation's noise can make it far too light.", "These masses can depend strongly on the U, and with the same U two codes differed by a quarter in one of our tests. Real carriers in such a crystal may hop as small polarons, which are left out.", "The remaining notes are on the crystal's structure and ground state.", "Nearly all the compounds of Ra from which the hull is built are copies of like elements' compounds, so a missing competing phase is likelier than usual.", "In our tests on UO₂, CeO₂ and CeF₃, the gap in r²SCAN+U was about 1 to 3 eV too narrow (against the measured gaps in Chen and Kaltsoyannis, J. Phys. Chem. C 126, 11426, 2022; Lukens et al., Chemical Science, 2023; and Itoh et al., Journal of Luminescence, 2009).", "r²SCAN+U can choose the wrong magnetic order, or give one to a crystal that really has none."], "caution": "Some of these results are doubtful; see the notes after them.", "values": {"electron_mass_mₑ": null, "hole_mass_mₑ": null}, "structure": {"cell": {"a": 9.896, "b": 14.387, "c": 7.1, "beta": 121.65}, "sites": [["Ra", "4e", 0, 0.1371, 0.25], ["Ce", "4e", 0, 0.5017, 0.25], ["Br", "8f", 0.1117, 0.3295, 0.5777], ["Br", "8f", 0.2077, 0.0615, 0.7826]], "relaxed_in": "r²SCAN+U (U = 1 eV on Ce)", "starting_structure": "a guess, made by putting other elements into another crystal's structure, with its cell estimated from like compounds, by learned potentials and a fit to DFT's volumes"}, "ground_state": {"method": "r²SCAN+U", "program": "dft", "energy_above_hull_meV_per_atom": 0, "magnetic_order": "antiferromagnetic"}, "notes_on_the_results": {"notes": ["Carrier masses, by BoltzTraP2 on the DFT code's bands in r²SCAN+U without spin–orbit coupling, whose gap is 0.07 eV. They are averaged over the carriers in all of a band edge's valleys at 300 K, with one relaxation time. The figures in these notes are only a guide, and aren't given as values.", "Electrons: 13.4 mₑ along c, 1100 normal to the bc plane and 3100 along b, with a harmonic mean of 39.6. Their density-of-states mass, with all bands and valleys, is 13.7 mₑ. At the edge's own wavevector, the next band of its spin lies 0.83 eV higher. Among the states within 0.1 eV of the edge, that vertical distance falls to about 0.33 eV.", "Holes: 0.43 mₑ along c, 510 normal to the bc plane and 1100 along b, with a harmonic mean of 1.29. Their density-of-states mass, with all bands and valleys, is 6.56 mₑ. At the edge's own wavevector, the next band of its spin lies 1.04 eV lower. Among the states within 0.1 eV of the edge, that vertical distance falls to about 0.84 eV.", "The magnetic cell is twice as large as the crystal's primitive cell. That folds the bands, so the next band can be the same one, brought from another wavevector.", "With a gap under 0.1 eV the masses are unsure, since a slight error in the levels could close it, or change a light mass greatly."]}, "run_times": {"this_property": ["r²SCAN+U single point with band energies, 5 runs (24 atoms, 128 k-points, spin-polarised): from 7.8 min (bands at 38 k-points) to 18 min (bands at 320 k-points) on 16 vCPUs (Intel Xeon), summing to 68 min.", "BoltzTraP2, band interpolation and Boltzmann transport (24 atoms, 6 bands, 559 irreducible k-points): 4 s on 4 vCPUs (AMD EPYC).", "Together these used 18 vCPU-hours."]}}